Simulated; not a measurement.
{"formula": "Y4ZnTe3", "space_group": "Cmmm", "property": "optical response and colour of a metal", "method": {"name": "r²SCAN+rVV10", "program": "dft", "known_error": "In our tests on 21 metals, its reflectance near 633 nm missed the measured one by 4 percentage points in the median, but by 19 to 28 in copper, TiN and AuAl₂, and in an earlier test by 38 in VN."}, "notes": ["The spectrum is that of independent particles, without local fields or spin–orbit coupling. The free electrons' damping isn't calculated, but taken as 0.1 eV. The transitions between bands are smeared by 0.1 eV, and their lifetimes, which would smooth peaks and dips, are left out.", "A reflectance is a flat surface's at normal incidence, and the colour is that of its mirror reflection in daylight. They and ε are means over polarisations. The film is free-standing and has that mean ε, and the sunlight is AM1.5G. The sphere is far smaller than the wavelength, and a value for a range is a mean over photon energy. The dip is the lowest clear local minimum from 390 to 750 nm, and its place is only rough.", "The lowest plasmon is taken as the first energy at which ε₁ rises through zero with an ε₂ under 2, or under 5 if that zero is sharp. The strongest peak of energy loss can lie far higher. Over 8 eV ε₁ often grazes zero, so the plasmon can be many eV wide, and another zero could have counted. Its energy hasn't been tested against measurement."], "structure": {"cell": {"a": 8.854, "b": 12.197, "c": 4.176}, "sites": [["Y", "4g", 0.2705, 0, 0], ["Y", "4j", 0, 0.2645, 0.5], ["Zn", "2c", 0.5, 0, 0.5], ["Te", "2d", 0, 0, 0.5], ["Te", "4e", 0.25, 0.25, 0]], "relaxed_in": "r²SCAN+rVV10", "starting_structure": "a calculated one from the Alexandria database"}, "values": {"unscreened_plasma_energy_of_free_electrons_eV": 2.48, "least_unscreened_plasma_energy_over_polarisations_eV": 2.23, "polarisation_of_plasmon_and_onset": "along a", "lowest_plasmon_eV": 15.38, "interband_onset_eV": null, "reflectance_percent": {"450 nm": 27, "550 nm": 28, "633 nm": 34, "650 nm": 35}, "permittivity_at_633_nm": {"ε1": 1.1, "ε2": 7.4}, "dip_in_reflectance": {"wavelength_nm": 500, "reflectance_percent": 26}, "interband_ε2": {"0.5 eV": 45, "0.75 eV": 29, "1 eV": 22, "1.25 eV": 16, "1.5 eV": 11, "2 eV": 7.2, "3 eV": 7.3, "5 eV": 8.9}, "colour_CIELAB": {"L*": 61, "a*": 6, "b*": 3, "C*": 7}, "sunlight_absorbed_by_an_opaque_piece_percent": 57, "daylight_through_a_10_nm_film_percent": 55, "width_of_hyperbolic_range_eV": 0.0, "absorption_of_a_small_sphere_in_water_um2_per_um3": {"400 to 700 nm": 19, "700 to 1350 nm": 11}, "mean_interband_ε2_from_800_to_2500_nm": 23}, "ground_state": {"method": "r²SCAN+rVV10", "program": "dft", "energy_above_hull_meV_per_atom": 27, "magnetic_order": "none"}, "notes_on_the_results": {"notes": ["The free electrons' plasma energy is 2.48 eV (2.7 along a, 2.5 along b and 2.2 along c). The plasmon is given for light polarised along a, where the crystal conducts best. That polarisation's ε₁ first rises through zero at 0.42 eV, but with an ε₂ of 43 that is too damped to count as a plasmon. The lowest zero that is sharp, or has little loss, is the plasmon at 15.38 eV.", "Up to 8 eV, the mean ε₂ of the transitions between bands has a local peak of 9.0 at 5.1 eV. For light polarised along a, the ε₂ of the transitions between bands is already over 1 at 0.3 eV, the lowest energy that is looked at, so no onset is given. A clear window, in which it stays under 1 just above the plasmon, is looked for only where the plasmon lies under 5 eV.", "At 633 nm, depending on the polarisation, it reflects 34% along a, 36% along b and 33% along c, a contrast of 3 points.", "Between 0.5 and 5 eV, a small sphere of it in water absorbs with its most prominent peak at 2.09 eV, where its cross-section for each volume is 21 μm² per μm³ and ε is 1.2 + 5.6i for the polarisation that absorbs most. By 5 eV that cross-section has risen further, to 39. The sphere's plasmon needs ε₁ near −3.5 and a small ε₂.", "From 0.3 eV, the lowest energy that is looked at, to 0.49 eV, ε₁ is negative for one polarisation and positive for another, and that is the widest of several such stretches. But to count as hyperbolic it has to be larger in size than ε₂ in both, and no such range is 0.05 eV wide. Within that stretch it comes nearest at 0.36 eV, where ε is −8.2 + 41i along a, −20 + 57i along b and 8.6 + 70i along c."]}, "run_times": {"this_property": ["r²SCAN+rVV10 single point with independent-particle optics (8 atoms, 288 k-points, 144-point k-mesh for the optics, 135 bands, k·p interpolation between the k-points): 90 s on 4 vCPUs (AMD EPYC)."]}}